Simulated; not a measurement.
{"formula": "LaCo2Sb2", "space_group": "I4/mmm", "property": "orbital make-up of the electronic states", "method": {"name": "r²SCAN, with Löwdin's projections of the states", "program": "our DFT code", "known_error": "In our tests on 61 crystals, our DFT code and VASP agreed within 0.05 eV on a centre and 1 point on a share nine times in ten, but another choice of orbitals often changes a share by 10 to 60% of itself, and typically moves a centre by 0.1 eV, or by 0.3 for an early metal's d and 0.7 for a metal's p."}, "notes": ["Our DFT code projects the states on free atoms' orbitals, made orthogonal by Löwdin's method, and our own script averages over energy, so counts and shares are approximate.", "A shell's centre is the mean energy of the middle 80% of its filled states, over all its element's atoms, and its marks are the means around their 10% and 90% points. Its count includes its share of the bonds, so a formally empty shell has one too.", "Energies are from the Fermi level, and states are counted down to −12 eV, or −17 for La 5d, Sb 5s and Sb 5p. A shell may have gaps between its marks, so its centre is a mean and needn't be a level. Weight in a distant band can pull a mark far out, and the centre too.", "Densities of states are of both spins, and are converged to about 5%, except beside narrow peaks and in dips. Those at the Fermi level are averaged over about 0.1 eV, so beside a steep edge they take in its tail.", "The rest of the states lies in shells that aren't named, such as most elements' outer s, or in no orbital, as between the atoms. Most metals' empty p shells aren't projected on, so their neighbours' counts and shares take in part of that weight.", "The d shell of La is wide enough to take in part of the neighbours' states, so its weight in the filled states and at the Fermi level can be too high.", "The f shell of La is empty in the free atom, so its count is mixed in from other states, and its weight in the filled states and at the Fermi level depends much on the projection.", "These states are calculated without spin–orbit coupling, which would split Sb 5p.", "The remaining notes are on the crystal's structure and ground state.", "r²SCAN puts the magnetic metals Cr, Fe and Co too low in energy beside many of their compounds, so one that has been made can seem unstable, most of all where that element is among its competing phases.", "r²SCAN can give a metal moments that are too large, or that the real one lacks, and can choose the wrong order."], "caution": "The crystal's structure or ground state is in some doubt; see the notes after the results.", "structure": {"cell": {"a": 4.382, "c": 10.703}, "sites": [["La", "2a", 0, 0, 0], ["Co", "4d", 0, 0.5, 0.25], ["Sb", "4e", 0, 0, 0.3612]], "relaxed_in": "r²SCAN", "starting_structure": "a guess, made by putting other elements into a known structure and scaling its cell"}, "values": {"filled_shells": {"La 5d": {"electrons_per_atom": 2.3, "centre_eV": -2.55, "lower_mark_eV": null, "upper_mark_eV": -0.5}, "La 4f": {"electrons_per_atom": 0.2, "centre_eV": -1.6, "lower_mark_eV": -5.0, "upper_mark_eV": -0.2}, "Co 3d": {"electrons_per_atom": 8.0, "centre_eV": -1.8, "lower_mark_eV": -3.6, "upper_mark_eV": -0.6}, "Sb 5s": {"electrons_per_atom": 1.5, "centre_eV": -10.36, "lower_mark_eV": -11.4, "upper_mark_eV": -6.7}, "Sb 5p": {"electrons_per_atom": 3.5, "centre_eV": -3.92, "lower_mark_eV": -5.8, "upper_mark_eV": -1.7}}, "states_at_the_fermi_level_per_eV_per_atom": 0.42, "mean_states_per_eV_per_atom_in_ranges_from_the_fermi_level": {"−1.5 to 0 eV": 1.26, "−0.3 to 0 eV": 0.56, "0 to 0.3 eV": 0.37, "0 to 1.5 eV": 0.6}, "shares_at_the_fermi_level_percent": {"Co 3d": 51, "La 5d": 18, "Sb 5p": 16, "La 4f": 5, "Sb 5s": 2, "the rest": 9}, "states_at_the_fermi_level_per_eV_per_atom_of_its_element": {"La 5d": 0.37, "La 4f": 0.1, "Co 3d": 0.53, "Sb 5s": 0.022, "Sb 5p": 0.16}}, "ground_state": {"method": "r²SCAN", "program": "our DFT code", "energy_above_hull_meV_per_atom": 160, "magnetic_order": "antiferromagnetic"}, "notes_on_the_results": {"notes": ["Part of La 5d lies far down, among the s bands, which pull its lower mark down to −8.1 eV, so that isn't given as a value.", "Within 1.5 eV of the Fermi level the density of states, per eV and atom and averaged over about 0.1 eV, is highest (1.99) at −1.15 eV. It stays above half of that from −1.48 to −0.53 eV. Within 1.5 eV of the Fermi level it is lowest (0.22) at +0.45 eV.", "The remaining notes are on the crystal's structure and ground state.", "Another structure of this formula, one from OQMD in space group P4/nmm, lies 8 meV per atom below the crystal."]}, "run_times": {"this_property": ["Our DFT code, r²SCAN single point with density of states (20 atoms, 192 k-points, 675-point k-mesh for the density of states, spin-polarised): 2.0 min on 16 vCPUs (Intel Xeon)."]}}